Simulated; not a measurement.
{"formula": "BaSr2MgI8", "space_group": "P2/m", "property": "Bader charges", "method": {"name": "r²SCAN+rVV10, with Bader's analysis of the density", "program": "our DFT code", "known_error": "In our tests on over 100 crystals, our DFT code's and VASP's mean charges of an element differed by 0.01 e in the median, and by about 0.3 e at most, in perchlorates, where our DFT code's match a calculation with all the electrons."}, "notes": ["A Bader charge is not an oxidation state: in a salt it's usually smaller, and in an alloy it also counts how the atoms share the space.", "Our own script averages the atoms' charges, and gives any maximum of the density on a bond between two like atoms of a non-metal or metalloid to those atoms.", "The values leave out spin–orbit coupling.", "The remaining notes are on the crystal's structure and ground state.", "The gap of a halide in r²SCAN+rVV10 is typically 25 to 35% too narrow, by our tests.", "With spin–orbit coupling a gap in r²SCAN+rVV10 is usually too narrow, so it needn't be nearer the real one than the gap without."], "structure": {"cell": {"a": 7.232, "b": 9.642, "c": 7.623, "beta": 90.58}, "sites": [["Ba", "1a", 0, 0, 0], ["Sr", "2l", 0.5, 0.2645, 0.5], ["Mg", "1b", 0, 0.5, 0], ["I", "2m", 0.2566, 0, 0.6321], ["I", "2n", 0.2313, 0.5, 0.6715], ["I", "4o", 0.2409, 0.2845, 0.1452]], "relaxed_in": "r²SCAN+rVV10", "starting_structure": "a calculated one from the Alexandria database"}, "values": {"mean_charges_e": {"Ba": 1.52, "Sr": 1.55, "Mg": 1.69, "I": -0.79}, "mean_basin_volumes_Å3": {"Ba": 29.7, "Sr": 20.7, "Mg": 6.8, "I": 55.4}}, "ground_state": {"method": "r²SCAN+rVV10", "program": "our DFT code", "energy_above_hull_meV_per_atom": 76, "magnetic_order": "none"}, "run_times": {"this_property": ["Our DFT code, r²SCAN+rVV10 single point with Bader charges (12 atoms, 72 k-points): 8 s on 16 vCPUs (AMD EPYC)."]}}